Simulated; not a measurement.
{"formula": "Y2MnS4", "space_group": "Cmc2_1", "property": "magnetic ground state among collinear orders", "method": {"name": "r²SCAN", "program": "dft", "known_error": "On insulators without a U in our tests, it told rightly whether a magnet has a net moment or is an antiferromagnet in 124 of 135, missed measured ordered moments by 0.4 μB on average, and gave an order to 9 of 22 that really have none. Its competing phases and elements may have used any of our builds. Put on one zero, their energies agreed within 0.13 meV per atom in nine of ten, but about one magnetic run in fifty ended in another state."}, "notes": ["The moments are spins alone, and a site's is that within a sphere whose radius is about 0.4 of its atom's shortest bond."], "caution": "Some of these results are doubtful; see the notes after them.", "values": {"magnetic_order": "antiferromagnetic", "kind_of_order_is_decided_in_this_method": true, "net_moment_μB_per_formula_unit": 0.0, "site_moments_μB": {"Mn": [4.34, -4.34]}, "list_of_orders": [{"order": "the ground state's order (spins opposed in all of the Mn–Mn pairs at 3.79 Å, half at 6.49 Å and half at 7.14 Å)", "energy_meV_per_magnetic_atom": -11.5}, {"order": "spins opposed in all of the Mn–Mn pairs at 3.79 Å, half at 6.49 Å and none at 7.14 Å", "energy_meV_per_magnetic_atom": -11.3}, {"order": "spins opposed in all of the Mn–Mn pairs at 3.79 Å, half at 6.49 Å and all at 7.14 Å", "energy_meV_per_magnetic_atom": -11.3}, {"order": "spins opposed in none of the Mn–Mn pairs at 3.79 Å, all at 6.49 Å and none at 7.14 Å", "energy_meV_per_magnetic_atom": -4.7}, {"order": "parallel spins", "energy_meV_per_magnetic_atom": 0}]}, "structure": {"cell": {"a": 3.788, "b": 12.413, "c": 12.843}, "sites": [["Y", "4a", 0, 0.1182, 0], ["Y", "4a", 0, 0.3612, 0.2033], ["Mn", "4a", 0, 0.3745, 0.8393], ["S", "4a", 0, 0.0125, 0.7906], ["S", "4a", 0, 0.2599, 0.3901], ["S", "4a", 0, 0.2909, 0.6505], ["S", "4a", 0, 0.462, 0.0171]], "relaxed_in": "r²SCAN", "starting_structure": "a calculated one from the Materials Project"}, "ground_state": {"method": "r²SCAN", "program": "dft", "energy_above_hull_meV_per_atom": 37}, "notes_on_the_results": {"notes": ["By their coarse meshes of k-points, the list's energies can be several meV off.", "Another structure of this formula, one built by analogy with a form of Lu₂MnS₄, in space group Fd-3m, lies 16 meV per atom below the crystal.", "Spins are opposed in all of the Mn–Mn pairs at 3.79 Å.", "This is the lowest state found from nine collinear starts. The list's distances and energies, per Mn, are from rougher runs with fewer k-points, on the structure relaxed from parallel spins. With the full k-points, and relaxed only where that promised a gain, this state lies 11.4 meV per Mn below parallel spins. Relaxing this order promised next to no gain, so its structure is the one to which the parallel start relaxed. The list leaves out further states, from −4.2 up.", "Without a U, the gap in r²SCAN of a compound with moments on an open d shell can be several times too narrow."]}}